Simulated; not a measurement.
{"formula": "Sr3IrSn3", "space_group": "C2/m", "property": "orbital make-up of the electronic states", "method": {"name": "r²SCAN, with Löwdin's projections of the states", "program": "our DFT code", "known_error": "In our tests on 61 crystals, our DFT code and VASP agreed within 0.05 eV on a centre and 1 point on a share nine times in ten, but another choice of orbitals often changes a share by 10 to 60% of itself, and typically moves a centre by 0.1 eV, or by 0.3 for an early metal's d and 0.7 for a metal's p."}, "notes": ["Our DFT code projects the states on free atoms' orbitals, made orthogonal by Löwdin's method, and our own script averages over energy, so counts and shares are approximate.", "A shell's centre is the mean energy of the middle 80% of its filled states, over all its element's atoms, and its marks are the means around their 10% and 90% points. Its count includes its share of the bonds, so a formally empty shell has one too.", "Energies are from the Fermi level, and states are counted down to −12 eV, or −17 for Sn 5s and Sn 5p. A shell may have gaps between its marks, so its centre is a mean and needn't be a level. Weight in a distant band can pull a mark far out, and the centre too.", "Densities of states are of both spins, and are converged to about 5%, except beside narrow peaks and in dips. Those at the Fermi level are averaged over about 0.1 eV, so beside a steep edge they take in its tail.", "The rest of the states lies in shells that aren't named, such as most elements' outer s, or in no orbital, as between the atoms. Most metals' empty p shells aren't projected on, so their neighbours' counts and shares take in part of that weight.", "The empty d shell of Sr is projected on for the shares, and not for the counts.", "The d shell of Sr is wide enough to take in part of the neighbours' states, so its weight at the Fermi level can be too high.", "These states are calculated without spin–orbit coupling, which would split Ir 5d and Sn 5p."], "structure": {"cell": {"a": 11.922, "b": 4.778, "c": 15.804, "beta": 109.71}, "sites": [["Sr", "4i", 0.019, 0, 0.387], ["Sr", "4i", 0.0999, 0, 0.9188], ["Sr", "4i", 0.2436, 0, 0.2375], ["Ir", "4i", 0.2587, 0, 0.6088], ["Sn", "4i", 0.3276, 0, 0.4595], ["Sn", "4i", 0.389, 0, 0.9221], ["Sn", "4i", 0.4565, 0, 0.7566]], "relaxed_in": "r²SCAN", "starting_structure": "a calculated one from the Alexandria database"}, "values": {"filled_shells": {"Ir 5d": {"electrons_per_atom": 8.4, "centre_eV": -2.17, "lower_mark_eV": -3.5, "upper_mark_eV": -0.9}, "Sn 5s": {"electrons_per_atom": 1.6, "centre_eV": -7.31, "lower_mark_eV": -8.8, "upper_mark_eV": -3.9}, "Sn 5p": {"electrons_per_atom": 3.4, "centre_eV": -2.08, "lower_mark_eV": -4.5, "upper_mark_eV": -0.5}}, "states_at_the_fermi_level_per_eV_per_atom": 0.53, "mean_states_per_eV_per_atom_in_ranges_from_the_fermi_level": {"−1.5 to 0 eV": 0.64, "−0.3 to 0 eV": 0.41, "0 to 0.3 eV": 0.45, "0 to 1.5 eV": 0.49}, "shares_at_the_fermi_level_percent": {"Sn 5p": 37, "Sr 4d": 33, "Ir 5d": 19, "Sn 5s": 2, "the rest": 10}, "states_at_the_fermi_level_per_eV_per_atom_of_its_element": {"Sr 4d": 0.4, "Ir 5d": 0.7, "Sn 5s": 0.028, "Sn 5p": 0.45}}, "ground_state": {"method": "r²SCAN", "program": "our DFT code", "energy_above_hull_meV_per_atom": 23, "magnetic_order": "none"}, "notes_on_the_results": {"notes": ["Within 1.5 eV of the Fermi level the density of states, per eV and atom and averaged over about 0.1 eV, is highest (0.90) at the lower end of that range. Within 1.5 eV of the Fermi level it is lowest (0.32) at +0.30 eV."]}, "run_times": {"this_property": ["Our DFT code, r²SCAN single point with density of states, 2 runs (14 atoms, 8×8×8 k-mesh, 15×15×15 k-mesh for the density of states): 4.0 min each on 16 vCPUs (AMD EPYC).", "Of these, the runs added for the analysis of the shells (methods run: r²SCAN) used 65 vCPU-minutes.", "Of these, the runs added for the analysis of the Fermi level (methods run: r²SCAN) used 65 vCPU-minutes.", "A calculation may also rest on runs that weren't added for it."]}}